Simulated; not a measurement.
{"formula": "CsSO3F", "space_group": "P2_1/c", "property": "lattice thermal conductivity", "of": {"temperature_K": 300}, "method": {"name": "the phonons' Boltzmann equation with three-phonon, four-phonon and isotope scattering, and wave-like tunnelling between branches, on forces from r²SCAN", "program": "The DFT code, phono3py 4.13 and FourPhonon 1.3, with our own scripts for the force constants", "known_error": "In our tests near 300 K, some in PBEsol, crystals that were too anharmonic for this method or had imaginary modes came out at 0.3 to 4 times the measured value."}, "notes": ["The crystal is taken as perfectly ordered, and any mixing of its elements on one kind of site, as in a solid solution, would usually lower the conductivity, and greatly if their masses differ widely.", "An element's sites are numbered in the order in which the structure lists them.", "Wavevectors q are in the reciprocal axes of the conventional cell.", "The remaining notes are on the crystal's structure and ground state.", "The gap in r²SCAN is typically 20 to 30% too narrow, by our tests."], "caution": "Some of these results are doubtful; see the notes after them.", "values": {"conductivity_W_per_m_K": null}, "structure": {"cell": {"a": 7.935, "b": 7.89, "c": 8.14, "beta": 118.2}, "sites": [["Cs", "4e", 0.2358, 0.1096, 0.2419], ["S", "4e", 0.2383, 0.5915, 0.2326], ["O", "4e", 0.0967, 0.7127, 0.1144], ["O", "4e", 0.1855, 0.0094, 0.8492], ["O", "4e", 0.336, 0.4997, 0.149], ["F", "4e", 0.4064, 0.7123, 0.3817]], "relaxed_in": "r²SCAN", "starting_structure": "a calculated one from the Materials Project"}, "ground_state": {"method": "r²SCAN", "program": "dft", "energy_above_hull_meV_per_atom": 0, "magnetic_order": "none"}, "notes_on_the_results": {"notes": ["The conductivity isn't settled, since the calculation gives its phonons a mean width of 68.3% of their frequencies, counting none as over 100%, which is too wide for the method, whose limit is 8%. That width may be the method's error, since the crystal has stiff bonds, with phonons up to 1330 cm⁻¹, and where such bonds swing, as in a molecular ion, this method can overstate four-phonon scattering. Without four-phonon scattering, whose calculated rates are unsure once they are so high, the mean width would be 7.0%. The fitted force constants give no imaginary phonon.", "The solution itself came to 1.03 W/(m K), as a mean over directions. That and the figures below may be far off, and count as no values. In our tests, crystals that were too anharmonic mostly came out at 0.4 to 0.9 times their measured conductivities, but CuI at 4 times. The force constants were fitted to the forces in 70 randomly displaced supercells, with Born charges found by perturbation theory with r²SCAN.", "By direction, the solution came to 1.11 W/(m K) along a, 1.04 along b and 1.12 along c, and its principal values are 0.83, 1.04 and 1.22. The lowest lies 30° from the normal to b and c.", "The heat capacity is 1.58 MJ/(m³ K). In displacements as large as classical thermal motion's, the cubic forces are 15% of the harmonic ones. The strongest bonds set that figure, which says little of a loosely held atom. Over all the modes, most of which carry little heat, the phonons' widths are on average 68.3% of their frequencies, and would be 7.0% without four-phonon scattering. Four-phonon collisions make 70% of the scattering of those that carry the heat.", "Half of the heat is carried by phonons below 20 cm⁻¹, and nine tenths below 388, in a spectrum that reaches 1330 and whose widest gap runs from 730 to 1071. Half is carried by free paths of over 1.2 nm, in modes that hold 0.48% of the heat capacity. Half is carried by phonons that are faster than 1.4 km/s, and half by those that live longer than 0.84 ps. These medians follow whichever modes still carry the heat, so more scattering can raise them.", "By frequency, in steps of 100 cm⁻¹ from zero, the shares of the heat are 89, 1, 0, 2, 0, 3 and 1%, with 4% above 700. By branch, counted from the lowest at each wavevector, the first 6 carry 32, 30, 16, 2, 1 and 1%, and the other 66 together 18%.", "These are the 8 modes with the largest shares of the heat on this mesh of 245 wavevectors, each with its number of equivalent wavevectors, its frequency, speed and lifetime, and their joint share: branch 3 at q = (1/7, 0, 0), ×2, 20 cm⁻¹, 3.0 km/s, 1.6 ps, 5.5%; branch 1 at q = (1/7, 0, 0), ×2, 10 cm⁻¹, 1.4 km/s, 5.9 ps, 4.4%; branch 1 at q = (1/7, 0, −1/5), ×2, 13 cm⁻¹, 1.5 km/s, 4.2 ps, 4.3%; branch 3 at q = (0, 1/7, 0), ×2, 18 cm⁻¹, 3.0 km/s, 1.5 ps, 4.2%; branch 2 at q = (0, 1/7, 0), ×2, 8 cm⁻¹, 1.4 km/s, 5.8 ps, 3.6%; branch 1 at q = (1/7, 1/7, −1/5), ×4, 16 cm⁻¹, 1.7 km/s, 1.4 ps, 2.8%; branch 2 at q = (1/7, 0, 0), ×2, 11 cm⁻¹, 1.5 km/s, 3.1 ps, 2.8%; branch 1 at q = (0, 0, 1/5), ×2, 13 cm⁻¹, 1.4 km/s, 3.1 ps, 2.6%. The modes nearest Γ also stand for the longer waves that the mesh misses, so their shares, and those of the lowest frequencies, depend on the mesh. The four-phonon rates are sampled at random, so the lifetime and share of a mode that is scattered mostly that way can be far off.", "It would be 22% higher without four-phonon scattering, the same with one isotope of each element, and the same by relaxation times. Tunnelling between modes gives 97% of it, or 1.00 W/(m K), which is left out of the shares of the heat above. In grains of 100 nm, whose walls scatter every phonon, it is 1.03 W/(m K), or 100% as much. That includes 1.00 W/(m K) of tunnelling, which was calculated again with the walls' scattering added to the modes' widths. Of the heat in those grains, tunnelling aside, half is carried below 21 cm⁻¹ and nine tenths below 390, and the lowest three branches carry 77%. With tunnelling, the conductivity within such a grain is 1.11 W/(m K) along a, 1.04 along b and 1.12 along c. Tunnelling isn't calculated again for the mean values without four-phonon scattering and with one isotope of each element, but is held at 1.00 W/(m K).", "By the fitted force constants, the lowest optical mode at Γ is 27 cm⁻¹, with 35% of its kinetic energy on O (17% on O1 and 11% on O2), 29% on F, 23% on Cs and 13% on S; and the lowest mode of the waves that double the cell, at q = (0, 0, 1/2), is 22 cm⁻¹, with 53% of its kinetic energy on Cs, 25% on O, 12% on S and 10% on F. Under 40 cm⁻¹ the fit can be off by tens of cm⁻¹, and can hide a weak instability. A mode can be low because its atoms are heavy, so these shares needn't show which atom is held most loosely.", "At 300 K its phonons are strongly damped. Heat then also shifts their frequencies, which is left out, and can change the value by a third or more. The widths and the four-phonon share may be too high, and the conductivity too low, since the crystal has stiff bonds, with phonons up to 1330 cm⁻¹, and where such bonds swing, as in a molecular ion, this method can overstate four-phonon scattering.", "A separate calculation of its harmonic spectrum, by frozen waves, found no imaginary mode at its own wavevectors.", "The remaining notes are on the crystal's structure and ground state.", "The crystal's relaxation moved far from the starting structure."]}, "run_times": {"this_property": ["Drawing of randomly displaced supercells: 3 s on 4 vCPUs (AMD EPYC).", "r²SCAN single point, 72 runs: from 9 s (96 atoms, 2 k-points) to 34 s (120 atoms, 6 k-points) on 16 vCPUs (AMD EPYC), summing to 20 min.", "r²SCAN single point, 2 runs (72 atoms, 2 k-points): 16 to 19 s each on 4 vCPUs (AMD EPYC).", "r²SCAN DFPT permittivity and Born charges with their ground state (24 atoms, 3×3×3 k-mesh, further k-points of its own for the field's response): 21 s on 16 vCPUs (AMD EPYC).", "phono3py and FourPhonon, phonon Boltzmann transport with three-phonon scattering and randomly sampled four-phonon processes, after a fit of force constants to given forces (24 atoms, 245 three-phonon q-points): 6.2 min on 16 vCPUs (Intel Xeon).", "Together these used 7.1 vCPU-hours."]}}